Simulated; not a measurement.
{"formula": "La2CrPd3As4", "space_group": "P-4m2", "property": "electric field gradients and quadrupole couplings", "method": {"name": "r²SCAN", "program": "dft", "known_error": "In our tests on 74 crystals, none a known magnet or with a U, 83 quadrupole couplings lay typically 10% from the measured ones, but small ones can be far off, and in four salts with nearly degenerate d orbitals Fe's Mössbauer splittings were mostly 1.6 to 3 times too large."}, "notes": ["The gradients are for atoms at rest. Vzz is the tensor's principal value of largest size. A coupling is the size of eQVzz/h, for the isotope's tabulated quadrupole moment Q (Stone, IAEA, INDC(NDS)-0833, 2021). A site's number counts its element's sites in the structure's order.", "The gradients are those of the magnetic state, whose order, uneven filling of the orbitals or slight distortion can give a site a gradient or an asymmetry that the structure's symmetry forbids. Where it makes a site's atoms differ, the largest is given. An NQR line leaves out the hyperfine field of that order, which would split it.", "The remaining notes are on the crystal's structure and ground state.", "r²SCAN puts the magnetic metals Cr, Fe and Co too low in energy beside many of their compounds, so one that has been made can seem unstable, most of all where that element is among its competing phases.", "r²SCAN can give a metal moments that are too large, or that the real one lacks, and can choose the wrong order."], "caution": "Some of these results are doubtful; see the notes after them.", "structure": {"cell": {"a": 4.443, "c": 10.065}, "sites": [["La", "2g", 0, 0.5, 0.2576], ["Cr", "1a", 0, 0, 0], ["Pd", "1b", 0.5, 0.5, 0], ["Pd", "2g", 0, 0.5, 0.6173], ["As", "1c", 0.5, 0.5, 0.5], ["As", "1d", 0, 0, 0.5], ["As", "2g", 0, 0.5, 0.8668]], "relaxed_in": "r²SCAN", "starting_structure": "a calculated one from the Alexandria database"}, "values": {"sites": {"La": {"Vzz_1e21_V_per_m2": 0.44, "asymmetry": 0.01, "isotope": "139La", "quadrupole_coupling_size_MHz": 2.19, "highest_NQR_line_MHz": 0.469}, "Cr": {"Vzz_1e21_V_per_m2": 0.64, "asymmetry": 0.0, "isotope": "53Cr", "quadrupole_coupling_size_MHz": 2.34, "highest_NQR_line_MHz": 1.17}, "Pd1": {"Vzz_1e21_V_per_m2": null}, "Pd2": {"Vzz_1e21_V_per_m2": null}, "As1": {"Vzz_1e21_V_per_m2": -11.0, "asymmetry": 0.0, "Vzz_axis": "along c", "isotope": "75As", "quadrupole_coupling_size_MHz": 82.7, "highest_NQR_line_MHz": 41.4}, "As2": {"Vzz_1e21_V_per_m2": -12.4, "asymmetry": 0.0, "Vzz_axis": "along c", "isotope": "75As", "quadrupole_coupling_size_MHz": 93.0, "highest_NQR_line_MHz": 46.5}, "As3": {"Vzz_1e21_V_per_m2": -5.96, "asymmetry": 0.0, "Vzz_axis": "at right angles to c", "isotope": "75As", "quadrupole_coupling_size_MHz": 44.8, "highest_NQR_line_MHz": 22.4}}}, "ground_state": {"method": "r²SCAN", "program": "dft", "energy_above_hull_meV_per_atom": 56, "magnetic_order": "ferromagnetic"}, "notes_on_the_results": {"notes": ["In 10²¹ V/m², Vzz comes out as +1.93 (asymmetry 0.00) at Pd1 and −1.81 (asymmetry 0.32) at Pd2. That isn't given as a value, since it's what is left of large parts that cancel, on which our codes have disagreed.", "By Löwdin's projections, As1's p orbital along the axis of Vzz holds 1.31 electrons, and the two across it 1.13 each on average; As2's p orbital along the axis of Vzz holds 1.32 electrons, and the two across it 1.12 each on average; As3's p orbital along the axis of Vzz holds 1.34 electrons, and the two across it 1.28 each on average. These counts move charge from anions to cations, so they compare only between sites with like neighbours, and to about 0.03 electron. In our tests an imbalance of under 0.2 electron followed the gradient poorly.", "At La and Cr, a coarser mesh of k-points may change the gradient by up to a quarter, or by 0.04 × 10²¹ V/m² where it is small."]}, "run_times": {"this_property": ["r²SCAN single point with electric field gradients, 2 runs (10 atoms, spin-polarised): 52 s (968 k-points) and 2.5 min (1,960 k-points) on 16 vCPUs (AMD EPYC).", "r²SCAN single point (10 atoms, 512 k-points, spin-polarised): 46 s on 16 vCPUs (AMD EPYC).", "Together these used 66 vCPU-minutes."]}}